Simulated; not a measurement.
{"formula": "SiO2", "space_group": "C222", "property": "effective masses", "method": {"name": "r²SCAN without spin–orbit coupling or phonons, as the bare bands' conductivity masses, averaged over each edge's carriers at 300 K", "program": "The DFT code and BoltzTraP2 26.3.1", "known_error": "We have no test on bands as narrow as its holes', whose masses depend strongly on the functional, and whose real carriers often hop as small polarons, while in our tests the electrons' masses of 12 semiconductors were 8% off HSE06's."}, "notes": ["A carrier's mass is the harmonic mean over directions.", "The distance to the next band is the least at one k-point, among the states within 0.1 eV of the edge.", "A density-of-states mass gives the effective density of states at 300 K, and can lie under the conductivity mass where a band isn't parabolic.", "Values are capped at 50 mₑ. A heavier mass is only rough, and the interpolation's noise can make it far too light.", "Coordinates of k are in the reciprocal axes of the conventional cell.", "The remaining notes are on the crystal's structure and ground state.", "The gap in r²SCAN is typically 20 to 30% too narrow, by our tests."], "caution": "The crystal's structure or ground state is in some doubt; see the notes after the results.", "values": {"electron_mass_mₑ": 0.63, "electron_masses_by_direction_mₑ": {"along c": 0.57, "along a": 0.64, "along b": 0.71}, "electron_density_of_states_mass_mₑ": 0.62, "effective_density_of_conduction_states_at_300_K_per_cm3": 1.2e+19, "conduction_bottom_at": "Γ", "distance_to_the_next_conduction_band_eV": 0.66, "hole_mass_mₑ": 49, "hole_masses_by_direction_mₑ": {"along c": 39, "along b": "over 50", "along a": "over 50"}, "hole_density_of_states_mass_mₑ": 17, "effective_density_of_valence_states_at_300_K_per_cm3": 1.7e+21, "valence_top_at": "zone-boundary point k = (0, 1, 0)", "distance_to_the_next_valence_band_eV": 0.0}, "measured": ["Measured on SiO2 (amorphous): electron mass 0.5 m_e (film, tunnelling effective mass, thermally grown thin oxide, Fowler-Nordheim tunnelling)."], "structure": {"cell": {"a": 16.459, "b": 20.191, "c": 5.041}, "sites": [["Si", "8l", 0.0927, 0.1204, 0.5584], ["Si", "8l", 0.0922, 0.2782, 0.5646], ["Si", "8l", 0.1857, 0.0756, 0.0547], ["Si", "8l", 0.1883, 0.3113, 0.066], ["O", "4e", 0.2106, 0, 0], ["O", "4h", 0, 0.0998, 0.5], ["O", "4h", 0, 0.2988, 0.5], ["O", "4k", 0.25, 0.25, 0.0344], ["O", "8l", 0.1037, 0.1994, 0.5276], ["O", "8l", 0.1135, 0.3008, 0.8631], ["O", "8l", 0.1136, 0.0984, 0.8575], ["O", "8l", 0.1535, 0.0836, 0.3556], ["O", "8l", 0.1536, 0.3152, 0.3643], ["O", "8l", 0.2348, 0.3796, 0.0033]], "relaxed_in": "r²SCAN", "starting_structure": "a calculated one from the Materials Project"}, "ground_state": {"method": "r²SCAN", "program": "dft", "energy_above_hull_meV_per_atom": 13, "magnetic_order": "none"}, "notes_on_the_results": {"notes": ["Holes, whose edge lies at the zone-boundary point k = (0, 1, 0): 39.3 mₑ along c, 50 along b and 61 along a, with a harmonic mean of 48.6. Their density-of-states mass, with all bands and valleys, is 16.5 mₑ. At the edge's own wavevector, the next band lies 0.05 eV lower. Among the states within 0.1 eV of the edge, that vertical distance falls to zero.", "The remaining notes are on the crystal's structure and ground state.", "The crystal lies 13 meV per atom above another structure of this formula, a measured one (COD 9005017) in space group P3_221."]}, "run_times": {"this_property": ["r²SCAN single point with band energies, 5 runs (48 atoms, 12 k-points): from 32 s (bands at 20 k-points) to 5.0 min (bands at 320 k-points) on 16 vCPUs (AMD EPYC), summing to 13 min.", "BoltzTraP2, band interpolation and Boltzmann transport (48 atoms, 17 bands, 202 irreducible k-points): 4 s on 4 vCPUs (Intel Xeon).", "Together these used 3.5 vCPU-hours."]}}